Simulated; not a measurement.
{"formula": "C22H22CoN4O6", "space_group": "P-1", "property": "band gap", "method": {"name": "HSE06, without phonons or spin–orbit coupling", "program": "dft", "known_error": "In our tests on 44 magnetic insulators of 3d metals, HSE06 missed the measured gap, mostly an edge of absorption, by 0.7 eV on average, and was usually too wide."}, "notes": ["The least direct gap is taken within one spin.", "Excitations within a partly filled d shell can absorb light far below this gap.", "Coordinates of k are in the reciprocal axes of the conventional cell.", "The remaining notes are on the crystal's structure and ground state.", "r²SCAN+rVV10 can choose the wrong magnetic order, or give one to a crystal that really has none."], "caution": "The crystal's structure or ground state is in some doubt; see the notes after the results.", "structure": {"cell": {"a": 6.606, "b": 8.459, "c": 9.787, "alpha": 96.05, "beta": 94.95, "gamma": 93.97}, "sites": [["N", "2i", 0.0124, 0.5373, 0.5663], ["N", "2i", 0.1, 0.7668, 0.9591], ["H", "2i", 0.0121, 0.7574, 0.7517], ["H", "2i", 0.1536, 0.8927, 0.4026], ["H", "2i", 0.195, 0.7547, 0.1638], ["H", "2i", 0.1835, 0.2682, 0.5124], ["H", "2i", 0.1781, 0.2259, 0.6868], ["H", "2i", 0.2995, 0.3514, 0.8828], ["H", "2i", 0.2922, 0.8276, 0.6327], ["H", "2i", 0.3347, -0.0042, 0.8716], ["H", "2i", 0.3305, 0.4873, 0.1213], ["H", "2i", 0.3516, 0.1202, 1.0015], ["H", "2i", 0.3889, 0.336, 0.6385], ["Co", "1a", 0, 0, 0], ["C", "2i", 0.0843, 0.6941, 0.8306], ["C", "2i", 0.1245, 0.4666, 0.6529], ["C", "2i", 0.1535, 0.5439, 0.796], ["C", "2i", 0.188, 0.6923, 0.0608], ["C", "2i", 0.2463, 0.4691, 0.9026], ["C", "2i", 0.263, 0.5445, 0.0364], ["C", "2i", 0.2229, 0.3152, 0.6196], ["C", "2i", 0.3055, 0.9385, 0.4457], ["C", "2i", 0.3418, 0.0708, 0.2305], ["C", "2i", 0.382, 0.9036, 0.5744], ["C", "2i", 0.4231, 0.0349, 0.3704], ["O", "2i", 0.1565, 0.0272, 0.1928], ["O", "2i", 0.2645, 0.0844, 0.9133], ["O", "2i", 0.4625, 0.1396, 0.1581]], "relaxed_in": "r²SCAN+rVV10", "starting_structure": "a measured one from the Crystallography Open Database"}, "values": {"band_gap_eV": 3.21, "gap_type": "indirect", "valence_top_at": "Γ", "conduction_bottom_at": "zone-boundary point k = (0, 0, 0.5)", "least_direct_gap_eV": 3.27, "least_direct_gap_at": "Γ"}, "ground_state": {"method": "r²SCAN+rVV10", "program": "dft", "energy_above_hull_meV_per_atom": 194, "band_gap_eV": 1.47, "magnetic_order": "ferromagnetic", "kind_of_order_is_decided_in_this_method": false}, "notes_on_the_results": {"notes": ["Both edges belong to the minority spin.", "The remaining notes are on the crystal's structure and ground state.", "Its volume ends 6% smaller than in the measured structure from which it began. The calculation leaves out thermal and zero-point expansion.", "The magnetic order is undecided, since the lowest states are too close to rank with confidence.", "The gap depends on the order: in r²SCAN+rVV10 and on the same k-points, another state, with opposed spins and no net moment, has a gap that is 0.06 eV wider."]}, "run_times": {"this_property": ["HSE06 single point with band energies (55 atoms, 18 k-points, bands at 6 k-points, spin-polarised): 70 s on 32 vCPUs (AMD EPYC)."]}}